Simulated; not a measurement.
{"formula": "Fr2Rb3IO6", "space_group": "C2/m", "property": "spin–orbit splittings at the band edges", "method": {"name": "r²SCAN with spin–orbit coupling", "program": "dft", "known_error": "In our tests on 11 semiconductors with no atom heavier than tellurium, r²SCAN's split-off energies were typically 5% under the measured ones (in Carrier and Wei, arXiv:cond-mat/0403409), while its gaps are usually too narrow, and its spin splittings have had only one test against measurement (Sakano et al., arXiv:1205.3005)."}, "notes": ["The bands, and so the gap, were made self-consistent with spin–orbit coupling, with no atom moved.", "The crystal has an inversion, which with time reversal keeps every level twofold, so no band's spins are split.", "Coordinates of k are in the reciprocal axes of the conventional cell.", "The remaining notes are on the crystal's structure and ground state.", "Nearly all the compounds of Fr from which the hull is built are copies of like elements' compounds, so a missing competing phase is likelier than usual.", "The gap in r²SCAN is typically 20 to 30% too narrow, by our tests."], "structure": {"cell": {"a": 6.846, "b": 11.772, "c": 6.85, "beta": 112.46}, "sites": [["Fr", "4g", 0, 0.3247, 0], ["Rb", "2a", 0, 0, 0], ["Rb", "4h", 0, 0.1656, 0.5], ["I", "2d", 0, 0.5, 0.5], ["O", "4i", 0.3377, 0, 0.6744], ["O", "8j", 0.1812, 0.3852, 0.6752]], "relaxed_in": "r²SCAN", "starting_structure": "a guess, made by putting other elements into another crystal's structure, with its cell estimated from like compounds, by learned potentials and a fit to DFT's volumes"}, "values": {"r²SCAN_gap_without_the_coupling_eV": 2.13, "r²SCAN_gap_with_the_coupling_eV": 2.14, "valence_top_at": "near k = (0.1, 0, 0.38)", "conduction_bottom_at": "Γ", "valence_spin_splitting_meV": 0, "valence_spin_splitting_coefficient_α_eV_Å": 0, "conduction_spin_splitting_meV": 0, "conduction_spin_splitting_coefficient_α_eV_Å": 0}, "ground_state": {"method": "r²SCAN", "program": "dft", "energy_above_hull_meV_per_atom": 0, "magnetic_order": "none"}, "notes_on_the_results": {"notes": ["Without the coupling, the valence edge at the zone-boundary point k = (0, 0, 0.5) has three levels within 197 meV. With it, the second pair of levels there lies 123 meV lower than the first, and the third 201 meV lower. The closest fit to one threefold level has a split-off energy of 36 meV. That doesn't count as a value, since unrelated levels can fit so small an energy by chance.", "Without the coupling, the conduction edge isn't a threefold level that lies clear of the other bands, so it gets no split-off energy."]}, "run_times": {"this_property": ["r²SCAN+SOC single point with band energies (12 atoms, 32 k-points, with a search for the band edges over many further k-points): 2.6 min on 16 vCPUs (AMD EPYC)."]}}